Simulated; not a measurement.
{"formula": "CaIr2SiAs", "space_group": "P4/nmm", "property": "optical response and colour of a metal", "method": {"name": "r²SCAN", "program": "dft", "known_error": "In our tests on 21 metals, its reflectance near 633 nm missed the measured one by 4 percentage points in the median, but by 19 to 28 in copper, TiN and AuAl₂, and in an earlier test by 38 in VN."}, "notes": ["The spectrum is that of independent particles, without local fields or spin–orbit coupling. The free electrons' damping isn't calculated, but taken as 0.1 eV. The transitions between bands are smeared by 0.1 eV, and their lifetimes, which would smooth peaks and dips, are left out.", "A reflectance is a flat surface's at normal incidence, and the colour is that of its mirror reflection in daylight. They and ε are means over polarisations. The film is free-standing and has that mean ε, and the sunlight is AM1.5G. The sphere is far smaller than the wavelength, and a value for a range is a mean over photon energy.", "The lowest plasmon is taken as the first energy at which ε₁ rises through zero with an ε₂ under 2, or under 5 if that zero is sharp. The strongest peak of energy loss can lie far higher. Over 8 eV ε₁ often grazes zero, so the plasmon can be many eV wide, and another zero could have counted. Its energy hasn't been tested against measurement."], "structure": {"origin_choice": 2, "cell": {"a": 4.255, "c": 9.601}, "sites": [["Ca", "2c", 0.25, 0.25, 0.2537], ["Ir", "2a", 0.75, 0.25, 0], ["Ir", "2c", 0.25, 0.25, 0.6273], ["Si", "2c", 0.25, 0.25, 0.8745], ["As", "2b", 0.75, 0.25, 0.5]], "relaxed_in": "r²SCAN", "starting_structure": "a calculated one, made by putting other elements into a structure from the Materials Project or the Crystallography Open Database and relaxing it with the learned potential PET-OMat"}, "values": {"unscreened_plasma_energy_of_free_electrons_eV": 4.11, "least_unscreened_plasma_energy_over_polarisations_eV": 2.64, "polarisation_of_plasmon_and_onset": "across c", "lowest_plasmon_eV": 19.69, "interband_onset_eV": null, "reflectance_percent": {"450 nm": 44, "550 nm": 53, "633 nm": 54, "650 nm": 53}, "permittivity_at_633_nm": {"ε1": -1.1, "ε2": 21}, "interband_ε2": {"0.5 eV": 30, "0.75 eV": 29, "1 eV": 28, "1.25 eV": 22, "1.5 eV": 19, "2 eV": 20, "3 eV": 10, "5 eV": 6.8}, "plasmonic_quality_−ε1/ε2_at_633_nm": 0.05, "colour_CIELAB": {"L*": 78, "a*": -1, "b*": 8, "C*": 9}, "sunlight_absorbed_by_an_opaque_piece_percent": 45, "daylight_through_a_10_nm_film_percent": 28, "width_of_hyperbolic_range_eV": 0.0, "absorption_of_a_small_sphere_in_water_um2_per_um3": {"400 to 700 nm": 18, "700 to 1350 nm": 6.4}, "mean_interband_ε2_from_800_to_2500_nm": 25}, "ground_state": {"method": "r²SCAN", "program": "dft", "energy_above_hull_meV_per_atom": 92, "magnetic_order": "none"}, "notes_on_the_results": {"notes": ["The free electrons' plasma energy is 4.11 eV (4.7 across c and 2.6 along c). The plasmon is given for light polarised across c, where the crystal conducts best. That polarisation's ε₁ first rises through zero at 1.61 eV, but with an ε₂ of 13 that is too damped to count as a plasmon. The lowest zero that is sharp, or has little loss, is the plasmon at 19.69 eV.", "Up to 8 eV, the mean ε₂ of the transitions between bands has local peaks of 34 at 0.9 eV and 8.8 at 6.8 eV. For light polarised across c, the ε₂ of the transitions between bands is already over 1 at 0.3 eV, the lowest energy that is looked at, so no onset is given. A clear window, in which it stays under 1 just above the plasmon, is looked for only where the plasmon lies under 5 eV.", "At 633 nm, by axis, ε is 2.6 + 16i across c and −8.4 + 29i along c. Depending on the polarisation, it reflects 48% across c and 65% along c, a contrast of 17 points.", "Between 0.5 and 5 eV, a small sphere of it in water absorbs with its most prominent peak at 3.64 eV, where its cross-section for each volume is 44 μm² per μm³ and ε is −1.4 + 5.5i for the polarisation that absorbs most. The sphere's plasmon needs ε₁ near −3.5 and a small ε₂.", "From 0.44 eV to 1.61 eV, ε₁ is negative for one polarisation and positive for another, and that is the widest of several such stretches. But to count as hyperbolic it has to be larger in size than ε₂ in both, and no such range is 0.05 eV wide. Within that stretch it comes nearest at 0.63 eV, where ε is −34 + 34i across c and 23 + 24i along c."]}, "run_times": {"this_property": ["r²SCAN single point with independent-particle optics (10 atoms, 384 k-points, 192-point k-mesh for the optics, 148 bands, k·p interpolation between the k-points): 94 s on 4 vCPUs (AMD EPYC)."]}}